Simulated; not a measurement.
{"formula": "Ba5Ta4O15", "space_group": "P-3m1", "property": "the electronic and static permittivities, Born charges and optical vibrations at Γ", "method": {"name": "the dielectric response, starting from the crystal as relaxed in PBE0", "program": "our DFT code", "run_in": "PBE0", "by_quantity": ["birefringence: PBE0, of the electrons alone, at long wavelengths; in size", "refractive index: PBE0, of the electrons alone, at long wavelengths"], "in_general": "Perturbation theory gives the electronic permittivity and, except in most magnets, the Born charges. Where it can't take the ground state's functional, another stands in. Harmonic vibrations give the ions' part. Against measurements, r²SCAN's electronic permittivity was typically 5% off (HSE06's 2%), at worst 31% high or 66% low, and the top frequency 3%. Across 120 crystals, r²SCAN's static permittivity was typically 4% off below 20, and 21% above. Our DFT code gives the electrons' response and force constants. A repeat uses VASP. Our own scripts take slopes where runs give only forces or Berry phases, impose symmetry and sum rules, find the modes, and apply Gonze and Lee's formulas.", "caveats": ["Our DFT code calculated the response to a field and the vibrations at Γ by perturbation theory in PBE0, for the relaxed crystal. The force constants come from a coarser k-mesh than usual, and are corrected by the change that r²SCAN shows between the two. The field's k-mesh was a little too coarse. So the response is corrected by two thirds of the change that r²SCAN shows from that mesh to a converged one, since HSE06's electronic permittivity changed by about that share in our tests.", "Those differ slightly, which adds to the error of any difference between the runs, and can by itself fail a check."]}, "values": {"electronic_permittivity": 4.15, "static_permittivity": 42.1, "refractive_index": 2.038, "birefringence": 0.102, "lowest_optical_vibration_at_Γ_in_cm⁻¹": 62, "highest_vibration_at_Γ_without_the_longitudinal_shift_in_cm⁻¹": 879, "highest_vibration_at_Γ_with_the_longitudinal_shift_in_cm⁻¹": 883}, "structure": {"cell": {"a": 5.791, "c": 11.859}, "sites": [["Ba", "1a", 0, 0, 0], ["Ba", "2d", "1/3", "2/3", 0.2116], ["Ba", "2d", "1/3", "2/3", 0.5664], ["Ta", "2c", 0, 0, 0.3127], ["Ta", "2d", "1/3", "2/3", 0.8966], ["O", "3e", 0.5, 0, 0], ["O", "6i", 0.163, 0.837, 0.3849], ["O", "6i", 0.169, 0.831, 0.8102]], "relaxed_in": "PBE0", "starting_structure": "a measured one from the Crystallography Open Database"}, "notes_on_the_results": {"notes": ["Our DFT code calculated the response to a field and the vibrations at Γ by perturbation theory in PBE0, for the relaxed crystal. The force constants come from a coarser k-mesh than usual, and are corrected by the change that r²SCAN shows between the two. The field's k-mesh was a little too coarse. So the response is corrected by two thirds of the change that r²SCAN shows from that mesh to a converged one, since HSE06's electronic permittivity changed by about that share in our tests. Uncorrected, its mean is 4.12.", "Electronic permittivity ε∞, with the ions held: 4.29 in the plane of a and b and 3.88 along c, with a mean of 4.15. Well below the gap and above the vibrations, the mean gives a refractive index of 2.038, and the birefringence is 0.102, with the lower index for a field along c.", "Born charges in e, as means over directions, with their range over an element's sites: Ba +2.64 to +3.05, Ta +5.77 to +6.94, O −2.90 to −2.41.", "Static permittivity, with the ions free and the cell held: 53.4 in the plane of a and b and 19.5 along c, with a mean of 42.1. Of the 38.0 that the ions add to the mean, 10.3 comes from the vibration at 130 cm⁻¹ (kinetic energy 54% Ba and 37% O), 10.2 from that at 183 cm⁻¹ (49% O and 48% Ta) and 9.37 from that at 62 cm⁻¹ (76% Ba and 15% Ta). The polar vibrations' mean frequency, weighted by what each adds and taken over inverse squares, is 101 cm⁻¹.", "Optical vibrations at Γ, without the longitudinal shift, run from 62 to 879 cm⁻¹, and number 69. The lowest one's kinetic energy is 76% Ba and 15% Ta, and the highest one's 98% O. With the field that a long polar wave brings, the highest frequency in any direction is 883 cm⁻¹."]}, "run_times": {"this_calculation": ["Our DFT code, PBE0 DFPT Γ-point phonons with their ground state (24 atoms, 18 k-points): 19 min on 32 vCPUs (AMD EPYC).", "Our DFT code, r²SCAN DFPT Γ-point phonons with their ground state, 2 runs (24 atoms): 21 s (18 k-points) and 27 s (36 k-points) on 16 vCPUs (AMD EPYC).", "Our DFT code, PBE0 single point (24 atoms, 9 k-points): 8 s on 16 vCPUs (AMD EPYC).", "Our DFT code, PBE0 DFPT permittivity and Born charges with their ground state (24 atoms, 9 k-points): 2.0 min on 16 vCPUs (AMD EPYC).", "Our DFT code, r²SCAN DFPT permittivity and Born charges with their ground state (24 atoms, 9 k-points): 46 s on 4 vCPUs (AMD EPYC).", "Our DFT code, r²SCAN DFPT permittivity and Born charges with their ground state (24 atoms, 36 k-points, further k-points of its own for the field's response): 11 s on 16 vCPUs (AMD EPYC).", "Together these used 11 vCPU-hours."]}}